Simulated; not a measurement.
{"series": "exchange with a surface group, as the face changes (reaction: SiH₄(g) + H* → SiH₃* + H₂(g); crystal: Ge; cover of the other sites: H; at a surface Ge atom)", "what_changes": "the face", "about": "These values are gathered from the members' own records, and the series may have further members that aren't given here. A pair of members is compared in the methods that have both. The methods disagree on it if two put it in opposite orders, each by more than any stated margin, and it's otherwise too close to tell if one is within that margin. Signs are counted likewise. A percentage is null where the mean size is within the margin. Agreement between methods doesn't show that they're right.", "quantities": [{"quantity": "the barrier from the lowest earlier minimum on the surface to the saddle, in eV", "methods_and_checks": ["Plane-wave PAW DFT on slabs in the DFT code, with no zero-point terms. A learned potential proposed the structures, r²SCAN+rVV10 converged them, and any other method is a single point on those. This sort of step hasn't been checked against measurements. Where 17 of our saddles' energies from the gas were set against experiments, mostly for small molecules on silicon and metals, r²SCAN+rVV10 was off by 0.38 eV on average (70% of their mean size), and too low in 16. On the same structures the error was 0.30 eV (55%) in rev-vdW-DF2, 0.28 eV (51%) in RPBE. RPBE has no dispersion term, so can put a state that dispersion binds, as it does a large adsorbed molecule, far too high. The methods' agreement is therefore also counted without it. A value “on a cluster” is a hybrid's on the slab, corrected to the named method on a cluster that is cut from it, and so isn't independent of that hybrid's."], "members": [{"member": "(001)-2×1", "r²SCAN+rVV10": 2.4, "CCSD(T) on a cluster": 2.63, "HSE06-D3(BJ)": 2.47, "rev-vdW-DF2": 2.29, "RPBE": 2.21, "ωB97M-V": 2.57}, {"member": "(110)", "note": "Its own record lists a doubt.", "r²SCAN+rVV10": 2.33, "CCSD(T) on a cluster": 2.54, "HSE06-D3(BJ)": 2.37, "rev-vdW-DF2": 2.22, "RPBE": 2.26, "ωB97M-V": 2.48}, {"member": "(111)", "r²SCAN+rVV10": 2.36, "CCSD(T) on a cluster": 2.57, "HSE06-D3(BJ)": 2.4, "rev-vdW-DF2": 2.24, "RPBE": 2.26, "ωB97M-V": 2.52}], "agreement": {"margin": 0.03, "all methods but CCSD(T) on a cluster and RPBE": {"on_each_member's_sign": {"agree": 3, "disagree": 0}, "on_each_pair's_order": {"agree": 2, "disagree": 0, "too_close_to_tell": 1}}, "all methods": {"on_each_member's_sign": {"agree": 3, "disagree": 0}, "on_each_pair's_order": {"agree": 0, "disagree": 2, "too_close_to_tell": 1}}, "HSE06-D3(BJ) against r²SCAN+rVV10": {"on_each_member's_sign": {"agree": 3, "disagree": 0}, "on_each_pair's_order": {"agree": 2, "disagree": 0, "too_close_to_tell": 1}, "mean_difference": 0.05, "mean_absolute_difference_as_percent_of_the_mean_size": 2.1, "mean_absolute_difference_in_changes_between_members_as_percent_of_their_mean_size": 42.9}, "rev-vdW-DF2 against r²SCAN+rVV10": {"on_each_member's_sign": {"agree": 3, "disagree": 0}, "on_each_pair's_order": {"agree": 2, "disagree": 0, "too_close_to_tell": 1}, "mean_difference": -0.113, "mean_absolute_difference_as_percent_of_the_mean_size": 4.8, "mean_absolute_difference_in_changes_between_members_as_percent_of_their_mean_size": 14.3}, "ωB97M-V against r²SCAN+rVV10": {"on_each_member's_sign": {"agree": 3, "disagree": 0}, "on_each_pair's_order": {"agree": 2, "disagree": 0, "too_close_to_tell": 1}, "mean_difference": 0.16, "mean_absolute_difference_as_percent_of_the_mean_size": 6.8, "mean_absolute_difference_in_changes_between_members_as_percent_of_their_mean_size": 28.6}, "CCSD(T) on a cluster against r²SCAN+rVV10": {"on_each_member's_sign": {"agree": 3, "disagree": 0}, "on_each_pair's_order": {"agree": 2, "disagree": 0, "too_close_to_tell": 1}, "mean_difference": 0.217, "mean_absolute_difference_as_percent_of_the_mean_size": 9.2, "mean_absolute_difference_in_changes_between_members_as_percent_of_their_mean_size": 28.6}, "RPBE against r²SCAN+rVV10": {"on_each_member's_sign": {"agree": 3, "disagree": 0}, "on_each_pair's_order": {"agree": 0, "disagree": 2, "too_close_to_tell": 1}, "mean_difference": -0.12, "mean_absolute_difference_as_percent_of_the_mean_size": 5.1, "mean_absolute_difference_in_changes_between_members_as_percent_of_their_mean_size": 171.4}}}, {"quantity": "the largest rise on the whole way from the reactants to the products, any desorption included, in eV", "methods_and_checks": ["Plane-wave PAW DFT on slabs in the DFT code, with no zero-point terms. A learned potential proposed the structures, r²SCAN+rVV10 converged them, and any other method is a single point on those. This sort of step hasn't been checked against measurements. Where 17 of our saddles' energies from the gas were set against experiments, mostly for small molecules on silicon and metals, r²SCAN+rVV10 was off by 0.38 eV on average (70% of their mean size), and too low in 16. On the same structures the error was 0.30 eV (55%) in rev-vdW-DF2, 0.28 eV (51%) in RPBE. RPBE has no dispersion term, so can put a state that dispersion binds, as it does a large adsorbed molecule, far too high. The methods' agreement is therefore also counted without it. A value “on a cluster” is a hybrid's on the slab, corrected to the named method on a cluster that is cut from it, and so isn't independent of that hybrid's."], "members": [{"member": "(001)-2×1", "r²SCAN+rVV10": 2.4, "CCSD(T) on a cluster": 2.63, "HSE06-D3(BJ)": 2.47, "rev-vdW-DF2": 2.29, "RPBE": 2.38, "ωB97M-V": 2.57}, {"member": "(110)", "note": "Its own record lists a doubt.", "r²SCAN+rVV10": 2.33, "CCSD(T) on a cluster": 2.54, "HSE06-D3(BJ)": 2.37, "rev-vdW-DF2": 2.22, "RPBE": 2.33, "ωB97M-V": 2.48}, {"member": "(111)", "r²SCAN+rVV10": 2.36, "CCSD(T) on a cluster": 2.57, "HSE06-D3(BJ)": 2.4, "rev-vdW-DF2": 2.24, "RPBE": 2.37, "ωB97M-V": 2.52}], "agreement": {"margin": 0.03, "all methods but CCSD(T) on a cluster and RPBE": {"on_each_member's_sign": {"agree": 3, "disagree": 0}, "on_each_pair's_order": {"agree": 2, "disagree": 0, "too_close_to_tell": 1}}, "all methods": {"on_each_member's_sign": {"agree": 3, "disagree": 0}, "on_each_pair's_order": {"agree": 1, "disagree": 0, "too_close_to_tell": 2}}, "HSE06-D3(BJ) against r²SCAN+rVV10": {"on_each_member's_sign": {"agree": 3, "disagree": 0}, "on_each_pair's_order": {"agree": 2, "disagree": 0, "too_close_to_tell": 1}, "mean_difference": 0.05, "mean_absolute_difference_as_percent_of_the_mean_size": 2.1, "mean_absolute_difference_in_changes_between_members_as_percent_of_their_mean_size": 42.9}, "rev-vdW-DF2 against r²SCAN+rVV10": {"on_each_member's_sign": {"agree": 3, "disagree": 0}, "on_each_pair's_order": {"agree": 2, "disagree": 0, "too_close_to_tell": 1}, "mean_difference": -0.113, "mean_absolute_difference_as_percent_of_the_mean_size": 4.8, "mean_absolute_difference_in_changes_between_members_as_percent_of_their_mean_size": 14.3}, "ωB97M-V against r²SCAN+rVV10": {"on_each_member's_sign": {"agree": 3, "disagree": 0}, "on_each_pair's_order": {"agree": 2, "disagree": 0, "too_close_to_tell": 1}, "mean_difference": 0.16, "mean_absolute_difference_as_percent_of_the_mean_size": 6.8, "mean_absolute_difference_in_changes_between_members_as_percent_of_their_mean_size": 28.6}, "CCSD(T) on a cluster against r²SCAN+rVV10": {"on_each_member's_sign": {"agree": 3, "disagree": 0}, "on_each_pair's_order": {"agree": 2, "disagree": 0, "too_close_to_tell": 1}, "mean_difference": 0.217, "mean_absolute_difference_as_percent_of_the_mean_size": 9.2, "mean_absolute_difference_in_changes_between_members_as_percent_of_their_mean_size": 28.6}, "RPBE against r²SCAN+rVV10": {"on_each_member's_sign": {"agree": 3, "disagree": 0}, "on_each_pair's_order": {"agree": 1, "disagree": 0, "too_close_to_tell": 2}, "mean_difference": -0.00333, "mean_absolute_difference_as_percent_of_the_mean_size": 0.4, "mean_absolute_difference_in_changes_between_members_as_percent_of_their_mean_size": 42.9}}}, {"quantity": "the saddle's energy from the gas, in eV", "methods_and_checks": ["Plane-wave PAW DFT on slabs in the DFT code, with no zero-point terms. A learned potential proposed the structures, r²SCAN+rVV10 converged them, and any other method is a single point on those. This sort of step hasn't been checked against measurements. Where 17 of our saddles' energies from the gas were set against experiments, mostly for small molecules on silicon and metals, r²SCAN+rVV10 was off by 0.38 eV on average (70% of their mean size), and too low in 16. On the same structures the error was 0.30 eV (55%) in rev-vdW-DF2, 0.28 eV (51%) in RPBE. RPBE has no dispersion term, so can put a state that dispersion binds, as it does a large adsorbed molecule, far too high. The methods' agreement is therefore also counted without it. A value “on a cluster” is a hybrid's on the slab, corrected to the named method on a cluster that is cut from it, and so isn't independent of that hybrid's."], "members": [{"member": "(001)-2×1", "r²SCAN+rVV10": 2.19, "CCSD(T) on a cluster": 2.36, "HSE06-D3(BJ)": 2.15, "rev-vdW-DF2": 2.1, "RPBE": 2.38, "ωB97M-V": 2.3}, {"member": "(110)", "note": "Its own record lists a doubt.", "r²SCAN+rVV10": 2.21, "CCSD(T) on a cluster": 2.38, "HSE06-D3(BJ)": 2.17, "rev-vdW-DF2": 2.09, "RPBE": 2.33, "ωB97M-V": 2.32}, {"member": "(111)", "r²SCAN+rVV10": 2.23, "CCSD(T) on a cluster": 2.39, "HSE06-D3(BJ)": 2.18, "rev-vdW-DF2": 2.11, "RPBE": 2.37, "ωB97M-V": 2.34}], "agreement": {"margin": 0.03, "all methods but CCSD(T) on a cluster and RPBE": {"on_each_member's_sign": {"agree": 3, "disagree": 0}, "on_each_pair's_order": {"agree": 0, "disagree": 0, "too_close_to_tell": 3}}, "all methods": {"on_each_member's_sign": {"agree": 3, "disagree": 0}, "on_each_pair's_order": {"agree": 0, "disagree": 0, "too_close_to_tell": 3}}, "HSE06-D3(BJ) against r²SCAN+rVV10": {"on_each_member's_sign": {"agree": 3, "disagree": 0}, "on_each_pair's_order": {"agree": 0, "disagree": 0, "too_close_to_tell": 3}, "mean_difference": -0.0433, "mean_absolute_difference_as_percent_of_the_mean_size": 2.0, "mean_absolute_difference_in_changes_between_members_as_percent_of_their_mean_size": null}, "rev-vdW-DF2 against r²SCAN+rVV10": {"on_each_member's_sign": {"agree": 3, "disagree": 0}, "on_each_pair's_order": {"agree": 0, "disagree": 0, "too_close_to_tell": 3}, "mean_difference": -0.11, "mean_absolute_difference_as_percent_of_the_mean_size": 5.0, "mean_absolute_difference_in_changes_between_members_as_percent_of_their_mean_size": null}, "ωB97M-V against r²SCAN+rVV10": {"on_each_member's_sign": {"agree": 3, "disagree": 0}, "on_each_pair's_order": {"agree": 1, "disagree": 0, "too_close_to_tell": 2}, "mean_difference": 0.11, "mean_absolute_difference_as_percent_of_the_mean_size": 5.0, "mean_absolute_difference_in_changes_between_members_as_percent_of_their_mean_size": null}, "CCSD(T) on a cluster against r²SCAN+rVV10": {"on_each_member's_sign": {"agree": 3, "disagree": 0}, "on_each_pair's_order": {"agree": 0, "disagree": 0, "too_close_to_tell": 3}, "mean_difference": 0.167, "mean_absolute_difference_as_percent_of_the_mean_size": 7.5, "mean_absolute_difference_in_changes_between_members_as_percent_of_their_mean_size": null}, "RPBE against r²SCAN+rVV10": {"on_each_member's_sign": {"agree": 3, "disagree": 0}, "on_each_pair's_order": {"agree": 0, "disagree": 0, "too_close_to_tell": 3}, "mean_difference": 0.15, "mean_absolute_difference_as_percent_of_the_mean_size": 6.8, "mean_absolute_difference_in_changes_between_members_as_percent_of_their_mean_size": null}}}, {"quantity": "the adsorption energy, in eV", "methods_and_checks": ["Plane-wave PAW DFT on slabs in the DFT code, with no zero-point terms. A learned potential proposed the structures, r²SCAN+rVV10 converged them, and any other method is a single point on those. This sort of step hasn't been checked against measurements. Where 17 of our saddles' energies from the gas were set against experiments, mostly for small molecules on silicon and metals, r²SCAN+rVV10 was off by 0.38 eV on average (70% of their mean size), and too low in 16. On the same structures the error was 0.30 eV (55%) in rev-vdW-DF2, 0.28 eV (51%) in RPBE. RPBE has no dispersion term, so can put a state that dispersion binds, as it does a large adsorbed molecule, far too high. The methods' agreement is therefore also counted without it. A value “on a cluster” is a hybrid's on the slab, corrected to the named method on a cluster that is cut from it, and so isn't independent of that hybrid's."], "members": [{"member": "(001)-2×1", "r²SCAN+rVV10": -0.21, "CCSD(T) on a cluster": -0.27, "HSE06-D3(BJ)": -0.31, "rev-vdW-DF2": -0.19, "RPBE": 0.17, "ωB97M-V": -0.28}, {"member": "(110)", "note": "Its own record lists a doubt.", "r²SCAN+rVV10": -0.13, "CCSD(T) on a cluster": -0.16, "HSE06-D3(BJ)": -0.2, "rev-vdW-DF2": -0.13, "RPBE": 0.07, "ωB97M-V": -0.17}, {"member": "(111)", "r²SCAN+rVV10": -0.13, "CCSD(T) on a cluster": -0.18, "HSE06-D3(BJ)": -0.23, "rev-vdW-DF2": -0.14, "RPBE": 0.12, "ωB97M-V": -0.18}], "agreement": {"margin": 0.03, "all methods but CCSD(T) on a cluster and RPBE": {"on_each_member's_sign": {"agree": 3, "disagree": 0}, "on_each_pair's_order": {"agree": 2, "disagree": 0, "too_close_to_tell": 1}}, "all methods": {"on_each_member's_sign": {"agree": 0, "disagree": 3}, "on_each_pair's_order": {"agree": 0, "disagree": 2, "too_close_to_tell": 1}}, "HSE06-D3(BJ) against r²SCAN+rVV10": {"on_each_member's_sign": {"agree": 3, "disagree": 0}, "on_each_pair's_order": {"agree": 2, "disagree": 0, "too_close_to_tell": 1}, "mean_difference": -0.09, "mean_absolute_difference_as_percent_of_the_mean_size": 57.4, "mean_absolute_difference_in_changes_between_members_as_percent_of_their_mean_size": 37.5}, "rev-vdW-DF2 against r²SCAN+rVV10": {"on_each_member's_sign": {"agree": 3, "disagree": 0}, "on_each_pair's_order": {"agree": 2, "disagree": 0, "too_close_to_tell": 1}, "mean_difference": 0.00333, "mean_absolute_difference_as_percent_of_the_mean_size": 6.4, "mean_absolute_difference_in_changes_between_members_as_percent_of_their_mean_size": 37.5}, "ωB97M-V against r²SCAN+rVV10": {"on_each_member's_sign": {"agree": 3, "disagree": 0}, "on_each_pair's_order": {"agree": 2, "disagree": 0, "too_close_to_tell": 1}, "mean_difference": -0.0533, "mean_absolute_difference_as_percent_of_the_mean_size": 34.0, "mean_absolute_difference_in_changes_between_members_as_percent_of_their_mean_size": 37.5}, "CCSD(T) on a cluster against r²SCAN+rVV10": {"on_each_member's_sign": {"agree": 3, "disagree": 0}, "on_each_pair's_order": {"agree": 2, "disagree": 0, "too_close_to_tell": 1}, "mean_difference": -0.0467, "mean_absolute_difference_as_percent_of_the_mean_size": 29.8, "mean_absolute_difference_in_changes_between_members_as_percent_of_their_mean_size": 37.5}, "RPBE against r²SCAN+rVV10": {"on_each_member's_sign": {"agree": 0, "disagree": 3}, "on_each_pair's_order": {"agree": 0, "disagree": 2, "too_close_to_tell": 1}, "mean_difference": 0.277, "mean_absolute_difference_as_percent_of_the_mean_size": 176.6, "mean_absolute_difference_in_changes_between_members_as_percent_of_their_mean_size": 225.0}}}, {"quantity": "the reaction energy, in eV", "methods_and_checks": ["Plane-wave PAW DFT on slabs in the DFT code, with no zero-point terms. A learned potential proposed the structures, r²SCAN+rVV10 converged them, and any other method is a single point on those. This sort of step hasn't been checked against measurements. Where 17 of our saddles' energies from the gas were set against experiments, mostly for small molecules on silicon and metals, r²SCAN+rVV10 was off by 0.38 eV on average (70% of their mean size), and too low in 16. On the same structures the error was 0.30 eV (55%) in rev-vdW-DF2, 0.28 eV (51%) in RPBE. RPBE has no dispersion term, so can put a state that dispersion binds, as it does a large adsorbed molecule, far too high. The methods' agreement is therefore also counted without it. A value “on a cluster” is a hybrid's on the slab, corrected to the named method on a cluster that is cut from it, and so isn't independent of that hybrid's."], "members": [{"member": "(001)-2×1", "r²SCAN+rVV10": -0.3, "CCSD(T) on a cluster": -0.28, "HSE06-D3(BJ)": -0.39, "rev-vdW-DF2": -0.33, "RPBE": -0.12, "ωB97M-V": -0.24}, {"member": "(110)", "note": "Its own record lists a doubt.", "r²SCAN+rVV10": -0.23, "CCSD(T) on a cluster": -0.22, "HSE06-D3(BJ)": -0.33, "rev-vdW-DF2": -0.25, "RPBE": 0.05, "ωB97M-V": -0.18}, {"member": "(111)", "r²SCAN+rVV10": -0.3, "CCSD(T) on a cluster": -0.29, "HSE06-D3(BJ)": -0.41, "rev-vdW-DF2": -0.33, "RPBE": -0.08, "ωB97M-V": -0.25}], "agreement": {"margin": 0.03, "all methods but CCSD(T) on a cluster and RPBE": {"on_each_member's_sign": {"agree": 3, "disagree": 0}, "on_each_pair's_order": {"agree": 2, "disagree": 0, "too_close_to_tell": 1}}, "all methods": {"on_each_member's_sign": {"agree": 2, "disagree": 1}, "on_each_pair's_order": {"agree": 2, "disagree": 0, "too_close_to_tell": 1}}, "HSE06-D3(BJ) against r²SCAN+rVV10": {"on_each_member's_sign": {"agree": 3, "disagree": 0}, "on_each_pair's_order": {"agree": 2, "disagree": 0, "too_close_to_tell": 1}, "mean_difference": -0.1, "mean_absolute_difference_as_percent_of_the_mean_size": 36.1, "mean_absolute_difference_in_changes_between_members_as_percent_of_their_mean_size": 28.6}, "rev-vdW-DF2 against r²SCAN+rVV10": {"on_each_member's_sign": {"agree": 3, "disagree": 0}, "on_each_pair's_order": {"agree": 2, "disagree": 0, "too_close_to_tell": 1}, "mean_difference": -0.0267, "mean_absolute_difference_as_percent_of_the_mean_size": 9.6, "mean_absolute_difference_in_changes_between_members_as_percent_of_their_mean_size": 14.3}, "ωB97M-V against r²SCAN+rVV10": {"on_each_member's_sign": {"agree": 3, "disagree": 0}, "on_each_pair's_order": {"agree": 2, "disagree": 0, "too_close_to_tell": 1}, "mean_difference": 0.0533, "mean_absolute_difference_as_percent_of_the_mean_size": 19.3, "mean_absolute_difference_in_changes_between_members_as_percent_of_their_mean_size": 14.3}, "CCSD(T) on a cluster against r²SCAN+rVV10": {"on_each_member's_sign": {"agree": 3, "disagree": 0}, "on_each_pair's_order": {"agree": 2, "disagree": 0, "too_close_to_tell": 1}, "mean_difference": 0.0133, "mean_absolute_difference_as_percent_of_the_mean_size": 4.8, "mean_absolute_difference_in_changes_between_members_as_percent_of_their_mean_size": 14.3}, "RPBE against r²SCAN+rVV10": {"on_each_member's_sign": {"agree": 2, "disagree": 1}, "on_each_pair's_order": {"agree": 2, "disagree": 0, "too_close_to_tell": 1}, "mean_difference": 0.227, "mean_absolute_difference_as_percent_of_the_mean_size": 81.9, "mean_absolute_difference_in_changes_between_members_as_percent_of_their_mean_size": 142.9}}}]}